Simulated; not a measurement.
{"formula": "Mn2Al3", "space_group": "I4/mmm", "property": "electric field gradients and quadrupole couplings", "method": {"name": "r²SCAN", "program": "dft", "known_error": "In our tests on 74 crystals, none a known magnet or with a U, 83 quadrupole couplings lay typically 10% from the measured ones, but small ones can be far off, and in four salts with nearly degenerate d orbitals Fe's Mössbauer splittings were mostly 1.6 to 3 times too large."}, "notes": ["The gradients are for atoms at rest. Vzz is the tensor's principal value of largest size. A coupling is the size of eQVzz/h, for the isotope's tabulated quadrupole moment Q (Stone, IAEA, INDC(NDS)-0833, 2021). A site's number counts its element's sites in the structure's order.", "The gradients are those of the magnetic state, whose order, uneven filling of the orbitals or slight distortion can give a site a gradient or an asymmetry that the structure's symmetry forbids. Where it makes a site's atoms differ, the largest is given. An NQR line leaves out the hyperfine field of that order, which would split it.", "The remaining notes are on the crystal's structure and ground state.", "r²SCAN can give a metal moments that are too large, or that the real one lacks, and can choose the wrong order.", "r²SCAN's large moments on Mn made several metals' volumes over 5% too large in our tests."], "caution": "Some of these results are doubtful; see the notes after them.", "values": {"sites": {"Mn": {"Vzz_1e21_V_per_m2": 4.73, "asymmetry": 0.0, "isotope": "55Mn", "quadrupole_coupling_size_MHz": 37.7, "highest_NQR_line_MHz": 11.3}, "Al1": {"Vzz_1e21_V_per_m2": -0.42, "asymmetry": 0.0, "Vzz_axis": "along c", "isotope": "27Al", "quadrupole_coupling_size_MHz": 1.5, "highest_NQR_line_MHz": 0.451}, "Al2": {"Vzz_1e21_V_per_m2": -0.22, "asymmetry": 0.0, "Vzz_axis": "along c", "isotope": "27Al", "quadrupole_coupling_size_MHz": 0.788, "highest_NQR_line_MHz": 0.236}}}, "structure": {"cell": {"a": 2.774, "c": 18.455}, "sites": [["Mn", "4e", 0, 0, 0.4026], ["Al", "2a", 0, 0, 0], ["Al", "4e", 0, 0, 0.1927]], "relaxed_in": "r²SCAN", "starting_structure": "a calculated one from the Alexandria database"}, "ground_state": {"method": "r²SCAN", "program": "dft", "energy_above_hull_meV_per_atom": 35, "magnetic_order": "antiferromagnetic"}, "notes_on_the_results": {"notes": ["By Löwdin's projections, Al1's p orbital along the axis of Vzz holds 0.92 electrons, and the two across it 0.83 each on average; Al2's p orbital along the axis of Vzz holds 0.81 electrons, and the two across it 0.76 each on average. These counts move charge from anions to cations, so they compare only between sites with like neighbours, and to about 0.03 electron. In our tests an imbalance of under 0.2 electron followed the gradient poorly.", "At Mn, a coarser mesh of k-points may change the gradient by up to a quarter, or by 0.04 × 10²¹ V/m² where it is small.", "The remaining notes are on the crystal's structure and ground state.", "The crystal's relaxation moved far from the starting structure."]}, "run_times": {"this_property": ["r²SCAN single point with electric field gradients, 2 runs (10 atoms, spin-polarised): 33 s (1,296 k-points) and 43 s (2,646 k-points) on 16 vCPUs (AMD EPYC).", "r²SCAN single point (10 atoms, 676 k-points, spin-polarised): 19 s on 16 vCPUs (AMD EPYC).", "Together these used 25 vCPU-minutes."]}}